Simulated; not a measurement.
{"material": "Fm-3m NiSi₂(110) on F-43m NiMnSb(100)", "family": "joints between two conductors", "design": {"substrate": "NiMnSb", "film": "NiSi2", "fit": 1}, "method": "One abrupt interface between two stoichiometric slabs in vacuum, at 0 K, with the film strained to the substrate. Indices are on the axes of each space group's standard setting. Each crystal was relaxed beforehand in r²SCAN+rVV10 in VASP. The learned potential PET-MAD ranked its faces and endings, and with D3 chose the arrangement, and but for magnetic metals and some other magnets set the film's thinning and inner displacements and each slab's far face, which DFT holds as they are. r²SCAN+rVV10 in our DFT code (PAW, 480 eV, dipole correction) relaxed up to 6 Å on each side of the interface, and the same atoms of each slab alone, for up to three pairs of endings. The values are those of the pair with the highest work of separation less the cost of its two cuts, which is the potential's less what the bare slabs gain in DFT.", "check_against_measurements": {"summary": "The works were compared with published values for 30 pairs. The 6 pairs of solid elements, whose values rest on estimated surface energies, were 0.27 J/m² off (root mean square), but the 24 of a metal on a carbide, nitride or boride, mostly measured as liquid drops and then raised by 28% (the median by which the solid metals' calculated surface energies exceed their liquids' measured surface tensions), were 1.3 J/m² too high on average, and their differences hardly beat predicting none (1.15 against 1.26 J/m²). The work functions of 41 faces, nearly all of elements, were 0.31 eV off, and 0.11 eV too low on average. Works between other compounds, and the distance, are unchecked. About a fifth of the library was added after this comparison: most of its magnets, ordered alloys and semimetals, every crystal of over 24 atoms, and those with Pr, Nd or a noble gas.", "properties": {"work of separation": {"bar": "missed, with an error in a change of 1.18 J/m², against a bar of 0.45 and 1.44 for predicting no change", "least_change_taken_as_resolved": "1.45 J/m²"}, "contact potential": {"bar": "missed, with an error in a change of 0.41 eV, against a bar of 0.30 and 0.82 for predicting no change", "least_change_taken_as_resolved": "0.45 eV"}}}, "warnings": ["r²SCAN often makes a magnetic metal's moments too large, as it may NiMnSb's.", "Nothing tests how far the two crystals would react in time, or whether this interface could be grown. Other faces, endings or oxygen contents can give very different values."], "substrate": {"formula": "NiMnSb", "space_group": "F-43m", "lattice_lengths_A": [5.867, 5.867, 5.867], "face": "(100)", "cells_in_the_ending": 1, "outer_planes_before_relaxing": "Ni, MnSb at 1.5 Å, Ni at 2.9 Å", "on_the_relaxed_bare_face": "each element's outermost atom lies at a depth of 0.0 Å for Ni, 1.3 Å for Sb and 1.4 Å for Mn", "bare_work_function_eV": 3.89}, "film": {"formula": "NiSi2", "space_group": "Fm-3m", "lattice_lengths_A": [5.375, 5.375, 5.375], "face": "(110)", "cells_in_the_ending": 1, "outer_planes_before_relaxing": "NiSi₂, NiSi₂ at 1.9 Å", "on_the_relaxed_bare_face": "each element's outermost atom lies at a depth of 0.0 Å for Si and 0.1 Å for Ni", "note": "The lattice lengths are the unstrained crystal's, and the bare levels the strained film's.", "bare_work_function_eV": 4.73}, "fit": "5 cells of NiSi₂(110) on 6 of NiMnSb(100), with [1-11] along [031], in 103.2 Å² and 177 atoms; the film is strained by +3.5% and −2.4% in the plane and −0.4% along its normal", "values": {"work_of_separation_J_per_m2": 2.8, "shortest_distance_across_A": 2.13, "contact_potential_eV": 0.84}, "standard_errors": {}, "definitions": {"work_of_separation_J_per_m2": "The energy to part the interface into two relaxed slabs, with the film still strained.", "shortest_distance_across_A": "The shortest distance between an atom of the substrate and one of the film.", "contact_potential_eV": "The film's work function less the substrate's, on the bare faces that join."}, "search": ["the learned potential PET-MAD, with D3's dispersion, relaxed 32 placings of 2 pairs of endings, and has a work of separation of 3.10 J/m² for this one", "NiMnSb ends, before relaxing and in one cell of its face, in Ni, MnSb at 1.5 Å, Ni at 2.9 Å", "NiSi₂ ends, before relaxing and in one cell of its face, in NiSi₂, NiSi₂ at 1.9 Å", "the potential has no spin, and was given Ti in place of Mn", "in the search, magnetic NiMnSb kept its bulk's structure throughout"], "other_endings": ["in the same DFT with NiMnSb ending in MnSb, Ni at 1.5 Å, MnSb at 2.9 Å, which ranks 1.42 J/m² behind: contact potential +0.40 eV and work of separation 1.46 J/m², with a bare work function of 4.33 eV for NiMnSb and Si–Mn nearest across (its joined cell's furthest atom, of Mn, moved 0.34 Å)"], "bonding": "shortest distance across 2.13 Å (Si–Ni, the film's atom first); contacts within 1.17 times their covalent radii and 0.7 Å of both atoms' shortest: Si–Ni 12.6 per nm² at 2.13–2.73 Å, Ni–Ni 4.8 per nm² at 2.21–2.59 Å, Si–Mn 1.9 per nm² at 2.65–2.91 Å, Ni–Mn 1.0 per nm² at 2.95 Å", "magnetism": ["bulk NiMnSb is ferromagnetic, with 3.9 µB on Mn and 4.0 µB for each formula unit, which came lowest from 9 collinear starts in VASP's r²SCAN before it was relaxed, by 77 meV for each magnetic atom; longer and non-collinear orders weren't tried, and the real crystal's may differ", "in our DFT code's spheres, which differ from VASP's, its magnetic atoms nearest the interface have 3.7 to 4.0 µB on Mn, against 3.9 µB on Mn at the bare face; inside the slab they have 3.8 µB on Mn", "with spins started as in the bulk, the joined cell has 98.8 µB, and its parts 102.2"], "moments_of_the_structures_atoms_bohr_magnetons": [4.1, -0.1, 0.12, 3.85, -0.06, 0.23, 3.88, -0.06, 0.2, 3.93, -0.04, 0.23, 4.1, -0.1, 0.12, 3.85, -0.06, 0.21, 3.86, -0.06, 0.21, 3.83, -0.04, 0.14, 4.1, -0.1, 0.12, 3.85, -0.06, 0.22, 3.85, -0.06, 0.18, 4.02, -0.05, 0.17, 4.1, -0.1, 0.13, 3.85, -0.06, 0.22, 3.83, -0.05, 0.14, 3.79, -0.05, 0.13, 4.1, -0.1, 0.13, 3.84, -0.06, 0.22, 3.83, -0.06, 0.2, 3.69, -0.04, 0.27, 4.1, -0.1, 0.13, 3.84, -0.06, 0.22, 3.83, -0.06, 0.21, 4.03, -0.04, 0.08, 0.0, 0.0, -0.0, -0.0, 0.0, 0.0, -0.0, -0.0, -0.0, 0.0, -0.0, -0.0, -0.0, 0.0, 0.0, -0.01, -0.0, -0.0, -0.02, -0.01, -0.0, 0.0, -0.0, -0.0, -0.0, -0.0, 0.0, 0.0, -0.0, -0.0, 0.0, 0.0, 0.0, 0.0, -0.0, -0.0, -0.0, -0.0, 0.0, -0.03, -0.0, -0.01, -0.0, 0.0, -0.0, 0.0, -0.0, 0.0, -0.0, -0.0, 0.0, -0.0, -0.0, -0.0, -0.0, 0.0, -0.0, 0.02, 0.0, -0.0, -0.01, -0.0, -0.01, -0.0, -0.0, -0.0, 0.0, -0.0, 0.0, 0.0, 0.0, -0.0, -0.0, -0.0, 0.0, 0.0, 0.0, 0.0, 0.01, -0.01, 0.0, 0.01, -0.04, 0.0, -0.0, -0.0, -0.0, -0.0, 0.0, -0.0, -0.0, -0.0, -0.0, -0.0, -0.0, -0.0, -0.01, -0.0, -0.0, 0.0, -0.0, -0.0, 0.03, -0.0, -0.0], "structure": {"cell_A": [[4.148, 8.297, 0.0], [-8.297, 8.297, 0.0], [0.0, 0.0, 38.4]], "symbols": "Mn Sb Ni Mn Sb Ni Mn Sb Ni Mn Sb Ni Mn Sb Ni Mn Sb Ni Mn Sb Ni Mn Sb Ni Mn Sb Ni Mn Sb Ni Mn Sb Ni Mn Sb Ni Mn Sb Ni Mn Sb Ni Mn Sb Ni Mn Sb Ni Mn Sb Ni Mn Sb Ni Mn Sb Ni Mn Sb Ni Mn Sb Ni Mn Sb Ni Mn Sb Ni Mn Sb Ni Ni Si Si Ni Si Si Ni Si Si Ni Si Si Ni Si Si Ni Si Si Ni Si Si Ni Si Si Ni Si Si Ni Si Si Ni Si Si Ni Si Si Ni Si Si Ni Si Si Ni Si Si Ni Si Si Ni Si Si Ni Si Si Ni Si Si Ni Si Si Ni Si Si Ni Si Si Ni Si Si Ni Si Si Ni Si Si Ni Si Si Ni Si Si Ni Si Si Ni Si Si Ni Si Si Ni Si Si Ni Si Si Ni Si Si Ni Si Si Ni Si Si", "substrate_atoms": 72, "positions_from_the_learned_potential_A": [[-4.15, 4.15, 7.57], [-2.07, 6.22, 7.57], [-4.15, 6.22, 9.03], [-2.07, 6.22, 10.5], [-4.15, 4.15, 10.5], [-2.07, 4.15, 11.97], [-4.15, 4.15, 13.43], [-2.07, 6.22, 13.43], [-4.15, 6.22, 14.9], [-2.07, 6.22, 16.37], [-4.15, 4.15, 16.37], [-2.07, 4.15, 17.83], [-4.15, 8.3, 7.57], [-2.07, 10.37, 7.57], [-4.15, 10.37, 9.03], [-2.07, 10.37, 10.5], [-4.15, 8.3, 10.5], [-2.07, 8.3, 11.97], [-4.15, 8.3, 13.43], [-2.07, 10.37, 13.43], [-4.15, 10.37, 14.9], [-2.07, 10.37, 16.37], [-4.15, 8.3, 16.37], [-2.07, 8.3, 17.83], [-4.15, 12.44, 7.57], [-6.22, 6.22, 7.57], [-4.15, 14.52, 9.03], [-2.07, 14.52, 10.5], [-4.15, 12.44, 10.5], [-2.07, 12.44, 11.97], [-4.15, 12.44, 13.43], [-2.07, 14.52, 13.43], [-4.15, 14.52, 14.9], [-2.07, 14.52, 16.37], [-4.15, 12.44, 16.37], [-2.07, 12.44, 17.83], [0.0, 0.0, 7.57], [-6.22, 10.37, 7.57], [-0.0, 2.07, 9.03], [-6.22, 10.37, 10.5], [0.0, 0.0, 10.5], [-6.22, 8.3, 11.97], [0.0, 0.0, 13.43], [-6.22, 10.37, 13.43], [-0.0, 2.07, 14.9], [-6.22, 10.37, 16.37], [0.0, 0.0, 16.37], [-6.22, 8.3, 17.83], [-0.0, 4.15, 7.57], [2.07, 6.22, 7.57], [-0.0, 6.22, 9.03], [2.07, 6.22, 10.5], [-0.0, 4.15, 10.5], [-6.22, 12.44, 11.97], [-0.0, 4.15, 13.43], [2.07, 6.22, 13.43], [-0.0, 6.22, 14.9], [2.07, 6.22, 16.37], [-0.0, 4.15, 16.37], [2.07, 4.15, 17.83], [-0.0, 8.3, 7.57], [2.07, 10.37, 7.57], [-0.0, 10.37, 9.03], [2.07, 10.37, 10.5], [-0.0, 8.3, 10.5], [2.07, 8.3, 11.97], [-0.0, 8.3, 13.43], [2.07, 10.37, 13.43], [-0.0, 10.37, 14.9], [2.07, 10.37, 16.37], [-0.0, 8.3, 16.37], [2.07, 8.3, 17.83], [-0.83, 2.5, 30.72], [0.98, 11.32, 30.83], [-4.31, 5.3, 30.83], [-3.74, 4.16, 28.79], [-2.71, 6.24, 28.95], [-1.45, 3.74, 28.95], [-0.84, 2.5, 27.01], [1.03, 11.21, 27.01], [-4.36, 5.4, 27.01], [-3.74, 4.16, 25.14], [-2.71, 6.25, 25.14], [-1.45, 3.73, 25.14], [-0.83, 2.51, 23.26], [1.01, 11.21, 23.25], [-4.37, 5.39, 23.25], [-3.82, 4.12, 21.41], [-2.71, 6.17, 21.39], [-1.49, 3.76, 21.38], [-0.83, 2.57, 19.57], [1.0, 11.23, 19.45], [-4.53, 5.16, 19.33], [-3.32, 7.48, 30.72], [-5.66, 8.0, 30.83], [-6.8, 10.28, 30.83], [-6.23, 9.14, 28.79], [-5.19, 11.22, 28.95], [-3.94, 8.72, 28.95], [-3.33, 7.48, 27.01], [-5.61, 7.89, 27.01], [-6.85, 10.38, 27.01], [-6.23, 9.13, 25.14], [-5.2, 11.22, 25.14], [-3.94, 8.71, 25.14], [-3.33, 7.48, 23.27], [-5.6, 7.88, 23.26], [-6.84, 10.38, 23.27], [-6.2, 9.14, 21.46], [-5.12, 11.12, 21.48], [-3.83, 8.66, 21.28], [-3.37, 7.13, 19.54], [-5.5, 7.8, 19.74], [-6.76, 10.29, 19.21], [-5.81, 12.46, 30.72], [0.15, 4.68, 30.83], [-0.99, 6.96, 30.83], [-0.42, 5.82, 28.79], [0.61, 7.9, 28.95], [1.87, 5.4, 28.95], [-5.81, 12.45, 27.01], [0.2, 4.57, 27.01], [-1.04, 7.06, 27.01], [-0.42, 5.82, 25.14], [0.61, 7.9, 25.14], [1.87, 5.39, 25.14], [-5.79, 12.46, 23.32], [0.2, 4.59, 23.26], [-1.06, 7.06, 23.27], [-0.44, 5.84, 21.45], [0.53, 7.91, 21.33], [1.82, 5.5, 21.48], [-5.79, 12.46, 19.95], [0.16, 4.67, 19.37], [-1.08, 6.8, 19.32], [-0.0, 9.14, 30.72], [-2.34, 9.66, 30.83], [-3.48, 11.94, 30.83], [-2.91, 10.8, 28.79], [-1.88, 12.88, 28.95], [-0.62, 10.38, 28.95], [-0.01, 9.14, 27.01], [-2.29, 9.55, 27.01], [-3.53, 12.04, 27.01], [-2.91, 10.79, 25.14], [-1.88, 12.88, 25.14], [-0.62, 10.36, 25.14], [-0.01, 9.13, 23.26], [-2.28, 9.56, 23.23], [-3.5, 12.0, 23.23], [-2.84, 10.76, 21.32], [-1.94, 12.97, 21.32], [-0.61, 10.3, 21.3], [-0.02, 9.1, 19.43], [-2.06, 10.27, 19.06], [-3.58, 12.2, 19.58], [-2.49, 14.12, 30.72], [-4.83, 14.64, 30.83], [2.33, 8.62, 30.83], [2.9, 7.48, 28.79], [-0.22, 1.26, 28.95], [-3.11, 15.35, 28.95], [-2.5, 14.11, 27.01], [-4.78, 14.53, 27.01], [2.27, 8.72, 27.01], [2.9, 7.47, 25.14], [-0.22, 1.27, 25.14], [-3.11, 15.34, 25.14], [-2.51, 14.11, 23.26], [-4.79, 14.55, 23.27], [2.27, 8.74, 23.28], [2.88, 7.52, 21.46], [-0.14, 1.33, 21.34], [-3.16, 15.38, 21.34], [-2.68, 14.29, 19.42], [-5.1, 14.66, 19.18], [2.23, 8.89, 19.82]], "relaxed_positions_A": [[-4.15, 4.15, 7.57], [-2.07, 6.22, 7.57], [-4.15, 6.22, 9.03], [-2.07, 6.22, 10.5], [-4.15, 4.15, 10.5], [-2.07, 4.15, 11.97], [-4.14, 4.16, 13.47], [-2.11, 6.24, 13.45], [-4.16, 6.26, 15.0], [-2.09, 6.27, 16.52], [-4.11, 4.15, 16.4], [-2.02, 4.17, 17.94], [-4.15, 8.3, 7.57], [-2.07, 10.37, 7.57], [-4.15, 10.37, 9.03], [-2.07, 10.37, 10.5], [-4.15, 8.3, 10.5], [-2.07, 8.3, 11.97], [-4.15, 8.29, 13.48], [-2.06, 10.37, 13.45], [-4.14, 10.35, 14.94], [-2.04, 10.37, 16.4], [-4.12, 8.32, 16.54], [-1.93, 8.38, 17.92], [-4.15, 12.44, 7.57], [-6.22, 6.22, 7.57], [-4.15, 14.52, 9.03], [-2.07, 14.52, 10.5], [-4.15, 12.44, 10.5], [-2.07, 12.44, 11.97], [-4.14, 12.42, 13.44], [-2.05, 14.52, 13.46], [-4.12, 14.49, 14.87], [-2.09, 14.56, 16.59], [-4.11, 12.44, 16.37], [-2.01, 12.36, 17.94], [0.0, 0.0, 7.57], [-6.22, 10.37, 7.57], [0.0, 2.07, 9.03], [-6.22, 10.37, 10.5], [0.0, 0.0, 10.5], [-6.22, 8.3, 11.97], [-0.0, -0.01, 13.42], [-6.22, 10.36, 13.44], [-0.04, 2.06, 14.88], [-6.25, 10.45, 16.35], [-0.03, -0.02, 16.3], [-6.35, 8.53, 17.79], [0.0, 4.15, 7.57], [2.07, 6.22, 7.57], [0.0, 6.22, 9.03], [2.07, 6.22, 10.5], [0.0, 4.15, 10.5], [-6.22, 12.44, 11.97], [-0.01, 4.15, 13.39], [2.07, 6.22, 13.39], [-0.03, 6.24, 14.86], [2.08, 6.11, 16.2], [-0.13, 4.15, 16.23], [1.9, 4.24, 17.64], [0.0, 8.3, 7.57], [2.07, 10.37, 7.57], [0.0, 10.37, 9.03], [2.07, 10.37, 10.5], [0.0, 8.3, 10.5], [2.07, 8.3, 11.97], [-0.0, 8.31, 13.43], [2.06, 10.37, 13.44], [0.03, 10.37, 14.94], [2.08, 10.29, 16.66], [0.05, 8.28, 16.37], [2.13, 7.89, 17.77], [-0.84, 2.51, 30.71], [0.98, 11.32, 30.82], [-4.31, 5.31, 30.82], [-3.74, 4.16, 28.78], [-2.71, 6.25, 28.93], [-1.46, 3.75, 28.93], [-0.84, 2.5, 27.0], [1.03, 11.21, 26.99], [-4.37, 5.41, 26.99], [-3.74, 4.16, 25.12], [-2.71, 6.25, 25.12], [-1.45, 3.73, 25.13], [-0.84, 2.52, 23.27], [1.0, 11.23, 23.23], [-4.38, 5.39, 23.22], [-3.82, 4.13, 21.38], [-2.7, 6.18, 21.33], [-1.5, 3.75, 21.38], [-0.83, 2.57, 19.59], [1.02, 11.21, 19.46], [-4.52, 5.16, 19.3], [-3.33, 7.49, 30.71], [-5.66, 8.01, 30.82], [-6.8, 10.28, 30.82], [-6.23, 9.14, 28.78], [-5.2, 11.22, 28.93], [-3.94, 8.72, 28.93], [-3.33, 7.48, 27.0], [-5.61, 7.89, 26.99], [-6.85, 10.39, 26.99], [-6.23, 9.14, 25.12], [-5.2, 11.23, 25.12], [-3.94, 8.71, 25.13], [-3.32, 7.48, 23.24], [-5.6, 7.9, 23.24], [-6.84, 10.39, 23.25], [-6.19, 9.14, 21.44], [-5.18, 11.17, 21.39], [-3.86, 8.67, 21.22], [-3.38, 7.17, 19.49], [-5.55, 7.85, 19.64], [-6.82, 10.35, 19.21], [-5.81, 12.46, 30.71], [0.15, 4.69, 30.82], [-0.99, 6.97, 30.82], [-0.42, 5.82, 28.78], [0.61, 7.91, 28.93], [1.86, 5.4, 28.93], [-5.82, 12.46, 27.0], [0.2, 4.58, 26.99], [-1.05, 7.07, 26.99], [-0.42, 5.82, 25.12], [0.6, 7.91, 25.12], [1.87, 5.39, 25.13], [-5.79, 12.46, 23.29], [0.21, 4.59, 23.23], [-1.05, 7.04, 23.23], [-0.42, 5.81, 21.38], [0.57, 7.9, 21.31], [1.87, 5.48, 21.43], [-5.85, 12.47, 19.78], [0.1, 4.64, 19.14], [-1.07, 6.82, 19.33], [-0.01, 9.14, 30.71], [-2.34, 9.67, 30.82], [-3.48, 11.94, 30.82], [-2.91, 10.8, 28.78], [-1.88, 12.88, 28.93], [-0.63, 10.38, 28.93], [-0.01, 9.14, 27.0], [-2.29, 9.55, 26.99], [-3.54, 12.05, 26.99], [-2.91, 10.8, 25.12], [-1.88, 12.89, 25.12], [-0.62, 10.37, 25.13], [-0.02, 9.13, 23.25], [-2.3, 9.58, 23.2], [-3.51, 12.0, 23.2], [-2.87, 10.78, 21.28], [-1.94, 12.98, 21.31], [-0.62, 10.29, 21.28], [0.02, 9.07, 19.42], [-1.98, 10.3, 19.06], [-3.63, 12.21, 19.52], [-2.5, 14.12, 30.71], [-4.83, 14.64, 30.82], [2.33, 8.62, 30.82], [2.9, 7.48, 28.78], [-0.22, 1.27, 28.93], [-3.12, 15.36, 28.93], [-2.5, 14.12, 27.0], [-4.78, 14.53, 26.99], [2.27, 8.73, 26.99], [2.9, 7.48, 25.12], [-0.23, 1.27, 25.12], [-3.11, 15.35, 25.13], [-2.51, 14.12, 23.27], [-4.79, 14.56, 23.25], [2.27, 8.74, 23.27], [2.89, 7.55, 21.45], [-0.15, 1.32, 21.33], [-3.16, 15.39, 21.34], [-2.65, 14.27, 19.47], [-5.01, 14.68, 19.25], [2.29, 8.84, 19.67]], "largest_force_eV_per_A": 0.072}, "run_times": ["structure search with the learned potential PET-MAD and D3 (177 atoms): 210 s on 16 vCPUs (AMD EPYC).", "r²SCAN+rVV10 relaxation of a slab in our DFT code, 5 runs (72 to 177 atoms): 156 to 3,419 s each on 16 vCPUs (Intel Xeon).", "r²SCAN+rVV10 single point of a slab in our DFT code, 2 runs (177 atoms): 462 to 891 s each on 60 vCPUs (AMD EPYC, Intel Xeon).", "r²SCAN+rVV10 single point of a slab in our DFT code, 3 runs (72 to 105 atoms): 168 to 202 s each on 16 vCPUs (Intel Xeon)."]}